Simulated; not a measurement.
{"step": "CH2NC* → CH2* + CN*", "face": "Mo(110)", "about": "Part of a network of reactions for the thermal atomic layer deposition of Mo on itself. The slab was cut from the crystal at rev-vdW-DF2's lattice (a = 3.149 Å), and is 6.7 Å thick, with its lowest 50% of atoms held. In rev-vdW-DF2's tests of this slab with Cl, CO and an adatom, a finer k-mesh than the energies' moved an energy of adsorption by up to 0.03 eV (1.5%), a wider cell (where the site was the same) by 0.02 eV (0.8%), and more held layers by 0.02 eV (0.9%), where the percentages are of those energies' mean size. ", "method": "Plane-wave PAW DFT in our DFT code. rev-vdW-DF2 made the structures and vibrations, from starts that learned potentials proposed, and r²SCAN+rVV10, optB88-vdW and RPBE are single points on those structures. optB88-vdW is close kin to rev-vdW-DF2, so their agreement shows little, and RPBE has no dispersion, so it binds large fragments too weakly. A star marks what is adsorbed. Each fragment is alone in its cell on a clean face, where a film that grows is crowded and rough. Energies are electronic, with no zero-point energy unless they say so. The slab is Mo64, with its lowest 32 atoms held, in a cell of 1.12 nm² by 22.5 Å, with a dipole correction. Its k-mesh is 2×2 shifted for structures and 3×3 for energies, which are extrapolated from a Gaussian smearing of 0.2 eV. Each energy had a search for lower electronic states. rev-vdW-DF2's also tested for a magnet, and the other methods have spin only where it found one. Wavenumbers are with the slab held still, so by the reduced mass the stretch of a bond to one of its atoms is too low, by up to about half where that atom is much the lighter. Reactants and products are each at their lowest found, and apart, from runs that aren't among those timed here. Atoms count as bonded within 1.22 times the sum of their covalent radii plus 0.1 Å, and hollows of different stacking aren't told apart.", "search": "The learned potential PET-MAD began 18 scans and 40 guesses with the bonds half made, and refined the lowest, which it also tried at 24 other places. Another learned potential climbed from 32 copies of the lowest tops. DFT tried 4 of the lowest paths, and a lower one may exist. Moves between sites and conformers are taken to be faster than the step. One calculator jumped between all these structures, which is the likely cause of any warning on its trajectory's energy.", "known_errors": ["Against 15 barriers of small molecules on Ru, Rh, Ir and NiAl, derived from measurements (three are those of functionals that match molecular beams, one of them RPBE), the mean absolute error was 0.41 eV (46% of the mean size) in rev-vdW-DF2, 0.50 (55%) in r²SCAN+rVV10, 0.35 (39%) in optB88-vdW and 0.16 (18%) in RPBE. On average rev-vdW-DF2 put the 7 from the gas 0.56 eV (77%) too low, the 5 splittings on the surface 0.29 eV (31%) too low and the 3 recombinations 0.28 eV (22%) too high. In rev-vdW-DF2, 29 differences between them of over 0.2 eV (0.87 on average) were 58% off, and 86% had the right sign. So rev-vdW-DF2 missed our pass mark (0.2 eV and 25%, with differences under 50% off and 85% right in sign). RPBE met it. Trends between faces are barely tested. No measured case had a halogen, a precursor or a large ligand, or was on Mo or a silicide.", "A random 162 steps were searched again on PET-MAD alone, about three times as hard and from another seed. In rev-vdW-DF2 its top was over 0.1 eV lower (about 14% of a typical barrier) in 24, and that much higher in 11. Only 10 of the lower ones were converged saddles that lead to the products, and those were at most 0.5 eV lower.", "As a test of the program alone, VASP made r²SCAN+rVV10 single points on the same structures for 1099 steps of smaller fragments without spin. Its barriers differed from our DFT code's by a mean 0.004 eV (0.6% of their mean size), and by at most 0.03."], "outcome": "The top is a saddle that was converged on DFT's forces, with a negative curvature along its mode. DFT relaxations from its two sides gave the structures before and after it. Those could stop at 0.05 eV/Å, so either may be a shelf and no true minimum.", "top_above_the_reactants_eV": {"rev-vdW-DF2": 0.66, "r²SCAN+rVV10": 0.65, "optB88-vdW": 0.66, "RPBE": 0.63, "range": "0.03 eV, 5% of their mean size (0.01 eV without RPBE)"}, "reaction_energy_eV": {"rev-vdW-DF2": -1.16, "r²SCAN+rVV10": -1.35, "optB88-vdW": -1.15, "RPBE": -1.15, "range": "0.20 eV, 17% of their mean size (0.20 eV without RPBE)", "signs": "agree"}, "rates": {"about": "By transition-state theory, at kT/h over the highest in free energy of the top and the two sides, with no tunnelling, diffusion or count of equivalent paths. Where two fragments meet, a constant is per site, and is to be multiplied by both coverages. The adsorbate's atoms vibrate harmonically on a rigid slab, with imaginary modes and those under 50 cm⁻¹ raised to that, which understates the entropy of what is loosely bound.", "°C": [200, 300, 400], "forward": {"rev-vdW-DF2_zero_point_change_to_the_top_eV": -0.1, "rev-vdW-DF2_prefactor_over_the_top_at_300_°C_per_s": "7.9e+12", "log10_rate_constant_per_s": {"rev-vdW-DF2": [6.9, 8.0, 8.8], "r²SCAN+rVV10": [7.0, 8.1, 8.8], "optB88-vdW": [6.8, 7.9, 8.7], "RPBE": [7.1, 8.2, 8.9], "range": [0.3, 0.3, 0.2], "range_without_RPBE": [0.2, 0.2, 0.1]}}, "backward": {"rev-vdW-DF2_zero_point_change_to_the_top_eV": 0.05, "rev-vdW-DF2_prefactor_over_the_top_at_300_°C_per_s": "2.0e+12", "log10_rate_constant_per_s": {"rev-vdW-DF2": [-7.6, -4.1, -1.7], "r²SCAN+rVV10": [-9.5, -5.7, -3.0], "optB88-vdW": [-7.5, -4.0, -1.6], "RPBE": [-7.2, -3.8, -1.4], "range": [2.3, 1.9, 1.6], "range_without_RPBE": [2.0, 1.7, 1.4]}}}, "in_rev-vdW-DF2": {"apart": {"CH2NC*": "C to 4 Mo; N to 2 Mo; C to 1 Mo", "CH2*": "C to 3 Mo; H to 1 Mo", "CN*": "C to 3 Mo; N to 3 Mo"}, "along_the_path": {"before": {"eV_against_the_top_on_the_structures_mesh": -0.39, "parting_N2–C3_Å": 1.42, "bonded": "C to 3 Mo; N to 2 Mo; C to 1 Mo"}, "top": {"eV_against_the_top_on_the_structures_mesh": 0.0, "parting_N2–C3_Å": 1.78, "bonded": "C to 3 Mo (×2); N to 2 Mo; H to 1 Mo"}, "after": {"eV_against_the_top_on_the_structures_mesh": -0.83, "parting_N2–C3_Å": 2.63, "bonded": "C to 3 Mo (×2); N to 2 Mo; H to 1 Mo"}}, "at_the_top": {"bonds_to_the_slab_Å": {"C1–Mo(s)": [2.02, 2.2, 2.33], "N2–Mo(s)": [2.19, 2.36], "C3–Mo(s)": [2.32, 2.32, 2.41], "H5–Mo(s)": [2.06]}, "own_bonds_Å": {"C1–N2": 1.31, "N2–C3": 1.78, "C3–H4": 1.1, "C3–H5": 1.14}, "bader_charge_e": -1.51, "bader_charges_e": {"C1": -0.12, "N2": -1.07, "C3": -0.41, "H4": 0.09, "H5": 0.01}, "work_function_eV": {"clean": 4.84, "with_it": 4.71}, "d_band_centre_of_the_bonded_atoms_when_clean_eV": -0.21, "largest_move_of_a_slab_atom_Å": 0.13, "wavenumbers_cm-1": "481i 241 265 275 372 424 444 494 576 864 973 1302 1393 2501 2990", "structure_Å": "C1 0.00 0.00 1.42; N2 -1.04 -0.67 1.83; C3 -2.77 -0.25 1.70; H4 -2.98 0.34 2.60; H5 -3.08 -1.30 2.02; Mo(s) -0.44 -1.86 0.09; Mo(s) -1.52 0.80 0.05; Mo(s) 1.30 0.77 0.08; Mo(s) -3.26 -1.77 0.01; Mo(s) -4.19 0.80 0.07"}}, "run_times": ["a search for a fragment's poses with the learned potential PET-MAD (69 atoms): 280 s on 16 vCPUs (AMD EPYC).", "a search for a step's saddles with the learned potential PET-MAD (69 atoms): 432 s on 16 vCPUs (Intel Xeon).", "rev-vdW-DF2 search for a saddle and its ends in our DFT code, with the learned potential PET-MAD choosing the steps, 2 runs (69 atoms): 474 to 1,724 s each on 16 vCPUs (AMD EPYC, Intel Xeon).", "rev-vdW-DF2 relaxation of a slab in our DFT code (64 atoms): 29 s on 16 vCPUs (AMD EPYC).", "rev-vdW-DF2 single point on a slab in our DFT code, with a search for lower electronic states, 3 runs (64 to 69 atoms): 19 to 242 s each on 16 vCPUs (AMD EPYC).", "r²SCAN+rVV10 single point on a slab in our DFT code, with a search for lower electronic states, 2 runs (64 to 69 atoms): 123 to 186 s each on 16 vCPUs (AMD EPYC).", "optB88-vdW single point on a slab in our DFT code, with a search for lower electronic states, 2 runs (64 to 69 atoms): 37 to 52 s each on 16 vCPUs (AMD EPYC).", "RPBE single point on a slab in our DFT code, with a search for lower electronic states, 2 runs (64 to 69 atoms): 32 to 42 s each on 16 vCPUs (AMD EPYC).", "searches for saddles and their ends with a learned potential, and not DFT (69 atoms): 4 s on one shared H100.", "rev-vdW-DF2 force constants of an adsorbate by finite differences in our DFT code (69 atoms): 446 s on 16 vCPUs (AMD EPYC)."]}